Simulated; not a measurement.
{"formula": "TaVGaC", "space_group": "P-6m2", "property": "plasma frequency and Fermi velocity", "method": {"name": "r²SCAN", "program": "The DFT code and BoltzTraP2 26.3.1", "known_error": "In our tests on 28 metals, its plasma frequencies missed the measured ones by 13% in the median and were mostly too high, most of all in the magnets Fe and FeSn, at 1.7 and 2.6 times the measured."}, "notes": ["BoltzTraP2 interpolated the bands from 433 irreducible k-points. The sums over the Fermi surface are at 300 K, without spin–orbit coupling, averaged over magnetic domains. The plasma frequency is Drude's, unscreened. All electrons are taken to have one mean free path λ, which isn't calculated. Correlations that make electrons heavier are left out.", "These are the figures of the magnetic order that is given, and can change much with that order."], "caution": "The crystal's structure or ground state is in some doubt; see the notes after the results.", "structure": {"cell": {"a": 3.033, "c": 13.13}, "sites": [["Ta", "2g", 0, 0, 0.3329], ["V", "2h", "1/3", "2/3", 0.1567], ["Ga", "1a", 0, 0, 0], ["Ga", "1d", "1/3", "2/3", 0.5], ["C", "2i", "2/3", "1/3", 0.2354]], "relaxed_in": "r²SCAN", "starting_structure": "a calculated one from the Open Quantum Materials Database"}, "values": {"plasma_frequency_eV": 3.24, "rms_fermi_velocity_1e5_m_per_s": 3.89, "resistivity_times_mean_free_path_1e-16_ohm_m2": 21.1, "lowest_plasma_frequency_eV": 1.69, "highest_plasma_frequency_eV": 3.78, "resistivity_times_mean_free_path_along_best_axis_1e-16_ohm_m2": 15.9, "resistivity_times_mean_free_path_along_worst_axis_1e-16_ohm_m2": 61.4}, "ground_state": {"method": "r²SCAN", "program": "dft", "energy_above_hull_meV_per_atom": 21, "magnetic_order": "antiferromagnetic", "kind_of_order_is_decided_in_this_method": false}, "notes_on_the_results": {"notes": ["The plasma frequency is 3.78 eV in the ab plane and 1.69 along c, with a root mean square of 3.24. On their own k-mesh, these sums have 0.35 states per eV and atom at the Fermi level.", "The resistivity times λ is 15.9 × 10⁻¹⁶ Ω m² in the ab plane and 61.4 along c, with a harmonic mean of 21.1.", "The remaining notes are on the crystal's structure and ground state.", "The magnetic order is undecided, since the lowest states are too close to rank with confidence. DFT often gives a metal weak moments that the real one lacks, so this one's may not be real."]}, "run_times": {"this_property": ["r²SCAN single point with band energies, 5 runs (16 atoms, 512 k-points, spin-polarised): from 38 s (bands at 80 k-points) to 3.2 min (bands at 433 k-points) on 16 vCPUs, summing to 7.7 min.", "BoltzTraP2, band interpolation and Boltzmann transport, 3 runs (16 atoms, 16 bands): from 4 s (80 irreducible k-points) to 6 s (433 irreducible k-points) on 4 vCPUs (AMD EPYC), summing to 16 s.", "Together these used 2.1 vCPU-hours."]}}